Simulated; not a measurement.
{"formula": "NaLaSe2", "space_group": "R-3m", "property": "lattice thermal conductivity", "of": {"temperature_K": 600}, "method": {"name": "the phonons' Boltzmann equation with three-phonon, four-phonon and isotope scattering, and wave-like tunnelling between branches, on forces from r²SCAN+rVV10", "program": "The DFT code, phono3py 4.13 and FourPhonon 1.3, with our own scripts for the force constants", "known_error": "In our tests near 300 K, some in PBEsol, crystals that were too anharmonic for this method or had imaginary modes came out at 0.3 to 4 times the measured value."}, "notes": ["The crystal is taken as perfectly ordered, and any mixing of its elements on one kind of site, as in a solid solution, would usually lower the conductivity, and greatly if their masses differ widely.", "Wavevectors q are in the reciprocal axes of the conventional cell.", "The remaining notes are on the crystal's structure and ground state.", "The gap in r²SCAN+rVV10 is typically 20 to 30% too narrow, by our tests."], "caution": "Some of these results are doubtful; see the notes after them.", "structure": {"cell": {"a": 4.351, "c": 20.517}, "sites": [["Na", "3a", 0, 0, 0], ["La", "3b", 0, 0, 0.5], ["Se", "6c", 0, 0, 0.2474]], "relaxed_in": "r²SCAN+rVV10", "starting_structure": "a calculated one from the Materials Project"}, "values": {"conductivity_W_per_m_K": null}, "ground_state": {"method": "r²SCAN+rVV10", "program": "dft", "energy_above_hull_meV_per_atom": 0, "magnetic_order": "none"}, "notes_on_the_results": {"notes": ["The conductivity isn't settled, since in displacements as large as thermal motion's at 600 K the cubic forces are 30.4% of the harmonic ones, and we trust force constants of the lattice at rest only up to 30%. Its phonons' widths are on average 6.1% of their frequencies. The fitted force constants give no imaginary phonon.", "The solution itself came to 1.59 W/(m K), as a mean over directions. That and the figures below may be far off, and count as no values. In our tests, crystals that were too anharmonic mostly came out at 0.4 to 0.9 times their measured conductivities, but CuI at 4 times. The force constants were fitted to the forces in 108 randomly displaced supercells, with Born charges found by perturbation theory with r²SCAN.", "By direction, the solution came to 1.99 W/(m K) in the plane of a and b, and 0.78 along c.", "The heat capacity is 1.47 MJ/(m³ K). In displacements as large as classical thermal motion's, the cubic forces are 30% of the harmonic ones. The strongest bonds set that figure, which says little of a loosely held atom. Over all the modes, most of which carry little heat, the phonons' widths are on average 6.1% of their frequencies, and would be 2.1% without four-phonon scattering. Four-phonon collisions make 21% of the scattering of those that carry the heat.", "Half of the heat is carried by phonons below 62 cm⁻¹, and nine tenths below 118, in a spectrum that reaches 217. Half is carried by free paths of over 8.9 nm, in modes that hold 4.3% of the heat capacity. Half is carried by phonons that are faster than 1.8 km/s, and half by those that live longer than 4.5 ps. These medians follow whichever modes still carry the heat, so more scattering can raise them. Those figures are of the mean over directions. In the worst one, half of the heat is carried by modes that hold 1.1% of the heat capacity, and the carriers' velocities have a median component that way of 1.0 km/s, and their lifetimes a median of 5.4 ps. In the best, those are 2.7%, 1.5 km/s and 4.4 ps.", "By frequency, in steps of 20 cm⁻¹ from zero, the shares of the heat are 9, 15, 24, 26, 14, 2, 4 and 1%, with 5% above 160. By branch, counted from the lowest at each wavevector, the first 6 carry 18, 35, 35, 1, 2 and 1%, and the other 6 together 8%.", "These are the 8 modes with the largest shares of the heat on this mesh of 3,249 wavevectors, each with its number of equivalent wavevectors, its frequency, speed and lifetime, and their joint share: branch 3 at q = (1/19, 0, 0), ×6, 20 cm⁻¹, 4.2 km/s, 17 ps, 2.3%; branch 2 at q = (2/19, 0, 1/3), ×6, 24 cm⁻¹, 2.1 km/s, 59 ps, 1.5%; branch 1 at q = (1/19, 0, 1/3), ×6, 14 cm⁻¹, 2.0 km/s, 50 ps, 1.5%; branch 2 at q = (1/19, 0, 0), ×6, 12 cm⁻¹, 2.5 km/s, 24 ps, 1.1%; branch 2 at q = (1/19, 0, 1/3), ×6, 15 cm⁻¹, 2.1 km/s, 30 ps, 1.0%; branch 1 at q = (0, 1/19, 1/3), ×6, 15 cm⁻¹, 2.0 km/s, 30 ps, 0.9%; branch 3 at q = (2/19, 1/19, 0), ×12, 51 cm⁻¹, 3.8 km/s, 5.8 ps, 0.9%; branch 3 at q = (0, 0, 1/3), ×2, 17 cm⁻¹, 3.1 km/s, 24 ps, 0.8%. The modes nearest Γ also stand for the longer waves that the mesh misses, so their shares, and those of the lowest frequencies, depend on the mesh. The four-phonon rates are sampled at random, so the lifetime and share of a mode that is scattered mostly that way can be far off.", "It would be 40% higher without four-phonon scattering, the same with one isotope of each element, and the same by relaxation times. Tunnelling between modes gives 8% of it, or 0.13 W/(m K), which is left out of the shares of the heat above. Our own correction for the longest sound waves, which phono3py's mesh samples poorly, gives 4% of the conductivity. In grains of 100 nm, whose walls scatter every phonon, it is 1.40 W/(m K), or 88% as much. That includes 0.13 W/(m K) of tunnelling, which was calculated again with the walls' scattering added to the modes' widths. Of the heat in those grains, tunnelling aside, half is carried below 64 cm⁻¹ and nine tenths below 124, and the lowest three branches carry 87%. With tunnelling, the conductivity within such a grain is 1.77 W/(m K) along a, 1.77 along b and 0.67 along c. Tunnelling isn't calculated again for the mean values without four-phonon scattering and with one isotope of each element, but is held at 0.13 W/(m K).", "By the fitted force constants, the lowest optical mode at Γ is 112 cm⁻¹, moving the atoms mostly perpendicular to c, with 50% of its kinetic energy on Na, 40% on La and 10% on Se; and the lowest mode of the waves that double the cell, at q = (0, 0, 3/2), is 36 cm⁻¹, moving the atoms mostly perpendicular to c, with 55% of its kinetic energy on La and 45% on Se. Under 40 cm⁻¹ the fit can be off by tens of cm⁻¹, and can hide a weak instability. A mode can be low because its atoms are heavy, so these shares needn't show which atom is held most loosely.", "At 600 K its phonons are strongly damped. Heat then also shifts their frequencies, which is left out, and can change the value by a third or more.", "A separate calculation of its harmonic spectrum, by frozen waves, found no imaginary mode at its own wavevectors."]}, "run_times": {"this_property": ["Drawing of randomly displaced supercells: 1 s on 4 vCPUs (AMD EPYC).", "r²SCAN+rVV10 single point, 68 runs: from 9 s (32 atoms, 2×2×2 k-mesh) to 24 s (32 atoms, 18 k-points) on 16 vCPUs (AMD EPYC), summing to 14 min.", "r²SCAN+rVV10 single point, 44 runs: from 9 s (16 atoms, 2×2×2 k-mesh) to 34 s (28 atoms, 8 k-points) on 4 vCPUs (AMD EPYC), summing to 14 min.", "r²SCAN DFPT permittivity and Born charges with their ground state (4 atoms, 196 k-points, further k-points of its own for the field's response): 28 s on 4 vCPUs (AMD EPYC).", "phono3py and FourPhonon, phonon Boltzmann transport with three-phonon scattering and randomly sampled four-phonon processes, after a fit of force constants to given forces (4 atoms, 3,249 three-phonon q-points): 2.2 min on 16 vCPUs (AMD EPYC).", "Together these used 5.3 vCPU-hours."]}}